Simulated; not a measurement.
{"title": "Infrared bands of the groups that end amorphous Si₃N₄ with 4.3 NH₂ and 4.3 NH per nm²", "sort": "a face's ending", "surface": "amorphous Si₃N₄ with 4.3 NH₂ and 4.3 NH per nm²", "series": [{"series": "faces that are ended with NHₓ", "what_changes": "the surface", "here": "amorphous Si₃N₄ with 4.3 NH₂ and 4.3 NH per nm²"}], "method": {"structures": "The slab was cut from a glass that learned NEP potentials quenched from the melt, and that r²SCAN+rVV10 relaxed to zero stress. Its lower part is held, and the cut bonds there are capped with H. The learned PET-MAD-S 1.6 annealed both the glass and the slab's top, and r²SCAN+rVV10 then chose among several forms. This is one patch of 1.2 nm² of one glass, whose sites differ from each other and from other patches'. Its top has tetrahedra that share an edge, which may be unusually reactive. r²SCAN+rVV10 in our DFT code relaxed the slab. The periodic cell is 10.73 by 10.87 Å at 87°, with about 10 Å of vacuum along z. For this record each method relaxed all but the 39 held atoms again, in that same cell, by our quasi-Newton optimiser on VASP's forces, to 0.015 eV/Å unless a doubt says otherwise.", "dft": "Plane-wave PAW DFT in VASP 6.6.1, with a cutoff of 520 eV, the Γ point alone, Gaussian smearing of 0.01 eV, a dipole correction, and no spin unless a note says so. A value is r²SCAN+rVV10's unless it names another method.", "vibrations": "Each method's force constants are from central differences of its forces, at ±0.03 Å, or ±0.015 Å for an H on C, N, O, F or another H. Only the atoms whose positions are listed move: the top's ending groups, and usually the atoms that hold them. The others are held in place, and atoms that a translation of the slab relates share their constants.", "bands": "A band gathers nearby modes with one assignment, and gives their summed intensity and their mean wavenumber, weighted by the intensities of r²SCAN+rVV10's modes. Another method's modes, and those with every moving H replaced by D, are matched by overlap, and left out where that is poor. Modes under 300 cm⁻¹ aren't given, nor the slab's own, nor most that are dark because like groups move out of phase. A band's coupling is the kinetic energy that the held neighbours would have as free masses, as a share of its own. It's stated from 4%, where the band is less sure, and the band is left out from 8%, or from 30% for a ligand's own motion. Some that are given still lie among the slab's own phonons, and would mix with them.", "assignments": "Our code makes the assignments, by each bond's share of the potential energy and the bends' kinetic energies. Shares are rough for bends, and for bonds in a ring or a bridge, so a name with a share under half is unsure too. “On” lists a group's bonded neighbours, and a dash says nothing of a bond's order. Symmetric and antisymmetric compare a bridge's bonds to like atoms, and otherwise the like bonds of the atom that is named first. A skeletal bend changes the directions of the named atom's bonds to heavy atoms. Its share is scaled down above 1100 cm⁻¹, where such motion is mostly recoil. A group is called hydrogen-bonded if its H points towards a C, N, O or F within 2.2 Å, and weakly so within 2.6 Å. Those limits are 2.3 and 2.9 Å for a heavier chalcogen or halogen, and 1.8 and 2.05 Å for a hydride. A force constant is the Cartesian one between the bond's two atoms, along the bond, and not a valence one.", "intensities": "An intensity is the usual double-harmonic one, per mole of cells, for only the named directions of the field. The normal one is from the slope of the whole cell's dipole, so it includes the slab's screening, and is that for a field in the vacuum. The in-plane one sums both directions, from PBEsol's Born charges by perturbation theory, with no dipole correction. These are rough on so few k-points, and what their sum misses zero by is taken off the slab's own heavy atoms. ", "anharmonicity": "“With anharmonicity” is an estimate for stretches of H, which takes each bond as a Morse oscillator whose exponent is from DFT's forces at ±0.06 Å, with one exponent for all of a carbon's H. It's rough for hydrogen-bonded groups."}, "known_errors": ["Against 27 measured bands of groups on oxides and nitrides, mostly as powders or films, r²SCAN+rVV10's wavenumbers (with anharmonicity for stretches of H, and otherwise harmonic) are a median 1.5% off, or 27 cm⁻¹, with 11 too high. 25 are within 6%, and the worst is 9% off. Of 24 differences of 20 cm⁻¹ or more between like bands, 19 have the right sign, and their median error is 60%. 2 more measured bands couldn't be matched with a calculated one. 1 hadn't finished, and couldn't turn the verdict. That missed our marks, which were a median of 2.5%, nine in ten within 6%, four signs in five, and differences to 50%.", "Intensities weren't checked on surfaces. In 21 measured bands of 8 small gases, r²SCAN+rVV10's are a median 18% off, and lie between 0.7 and 1.6 times the measured ones, which are themselves unsure by 10 to 20%.", "On 10 structures, letting one more shell of atoms move moved the bands above 1200 cm⁻¹ by a median of under 0.1% (at most 0.9%), and moved or split the lower ones by a median 0.7% (at most 7.4%). The former's intensities of over 10 km/mol changed by a median of under 1% (at most 87%).", "On 10 structures, a cutoff of 800 eV with finer grids (or on a metal a finer k-mesh and semicore shells) moved the bands above 1200 cm⁻¹ by a median 0.4% (at most 0.9%), and moved or split the lower ones by a median 0.2% (at most 2.1%). The former's intensities of over 10 km/mol changed by a median 3% (at most 25%).", "Wavenumbers are unscaled, and are for this one structure at rest, with its periodic images moving in phase. Overtones, Fermi resonances, line widths, temperature, other conformers and sites, and coupling to groups that are held are all left out."], "on_this_surface": {"moving_atoms": "Si₅N₁₀H₁₅", "modes_given": "39 of 90", "bands": [{"assignment": "antisymmetric N–H stretch of hydrogen-bonded NH₂ on Si", "at": "N94", "modes": 1, "harmonic_per_cm": {"r²SCAN+rVV10": 3645, "rev-vdW-DF2": 3529, "PBEsol": 3539}, "with_anharmonicity_per_cm": 3485, "harmonic_with_D_per_cm": 2692, "normal_intensity_km_per_mol": {"r²SCAN+rVV10": 0.9, "rev-vdW-DF2": 0.8, "PBEsol": 2.1}, "in_plane_intensity_km_per_mol": {"PBEsol": 96}, "bond_Å": {"r²SCAN+rVV10": 1.007, "rev-vdW-DF2": 1.017, "PBEsol": 1.019}, "force_constant_eV_per_Å2": 43.2, "hydrogen_bond": "2.13 Å from H to N"}, {"assignment": "antisymmetric N–H stretch of NH₂ on Si", "at": "N97", "modes": 1, "harmonic_per_cm": {"r²SCAN+rVV10": 3604, "rev-vdW-DF2": 3500, "PBEsol": 3508}, "with_anharmonicity_per_cm": 3446, "harmonic_with_D_per_cm": 2657, "normal_intensity_km_per_mol": {"r²SCAN+rVV10": 3.3, "rev-vdW-DF2": 3.2, "PBEsol": 4.0}, "in_plane_intensity_km_per_mol": {"PBEsol": 76}, "bond_Å": {"r²SCAN+rVV10": 1.011, "rev-vdW-DF2": 1.02, "PBEsol": 1.022}, "force_constant_eV_per_Å2": 41.9}, {"assignment": "antisymmetric N–H stretch of NH₂ on Si", "at": "N100 N103", "modes": 2, "harmonic_per_cm": {"r²SCAN+rVV10": 3564, "rev-vdW-DF2": 3458, "PBEsol": 3488}, "range_per_cm": [3559, 3568], "with_anharmonicity_per_cm": 3407, "harmonic_with_D_per_cm": 2624, "normal_intensity_km_per_mol": {"r²SCAN+rVV10": 3.2, "rev-vdW-DF2": 3.1, "PBEsol": 3.9}, "in_plane_intensity_km_per_mol": {"PBEsol": 28}, "bond_Å": {"r²SCAN+rVV10": 1.014, "rev-vdW-DF2": 1.024, "PBEsol": 1.024}, "force_constant_eV_per_Å2": 41.0}, {"assignment": "N–H stretch of NH on two Si", "at": "N68 N72", "modes": 2, "harmonic_per_cm": {"r²SCAN+rVV10": 3554, "rev-vdW-DF2": 3443, "PBEsol": 3467}, "with_anharmonicity_per_cm": 3394, "harmonic_with_D_per_cm": 2600, "normal_intensity_km_per_mol": {"r²SCAN+rVV10": 6.3, "rev-vdW-DF2": 4.6, "PBEsol": 5.6}, "in_plane_intensity_km_per_mol": {"PBEsol": 5.7}, "bond_Å": {"r²SCAN+rVV10": 1.011, "rev-vdW-DF2": 1.02, "PBEsol": 1.021}, "force_constant_eV_per_Å2": 42.3}, {"assignment": "symmetric N–H stretch of hydrogen-bonded NH₂ on Si", "at": "N94", "share_percent": 69, "mixed_with": "antisymmetric N–H stretch of weakly hydrogen-bonded NH₂ on Si (30%)", "modes": 1, "harmonic_per_cm": {"r²SCAN+rVV10": 3522, "rev-vdW-DF2": 3408, "PBEsol": 3378}, "with_anharmonicity_per_cm": 3359, "harmonic_with_D_per_cm": 2546, "normal_intensity_km_per_mol": {"r²SCAN+rVV10": 0.5, "rev-vdW-DF2": 0.0, "PBEsol": 2.2}, "in_plane_intensity_km_per_mol": {"PBEsol": 160}, "bond_Å": {"r²SCAN+rVV10": 1.008, "rev-vdW-DF2": 1.018, "PBEsol": 1.021}, "force_constant_eV_per_Å2": 42.8, "hydrogen_bond": "2.13 Å from H to N"}, {"assignment": "antisymmetric N–H stretch of weakly hydrogen-bonded NH₂ on Si", "at": "N91", "share_percent": 70, "mixed_with": "symmetric N–H stretch of hydrogen-bonded NH₂ on Si (29%)", "modes": 1, "harmonic_per_cm": {"r²SCAN+rVV10": 3519, "rev-vdW-DF2": 3405, "PBEsol": 3403}, "with_anharmonicity_per_cm": 3358, "harmonic_with_D_per_cm": 2589, "normal_intensity_km_per_mol": {"r²SCAN+rVV10": 2.0, "rev-vdW-DF2": 2.8, "PBEsol": 0.1}, "in_plane_intensity_km_per_mol": {"PBEsol": 57}, "bond_Å": {"r²SCAN+rVV10": 1.016, "rev-vdW-DF2": 1.026, "PBEsol": 1.029}, "force_constant_eV_per_Å2": 39.9, "hydrogen_bond": "2.34 Å from H to N"}, {"assignment": "symmetric N–H stretch of NH₂ on Si", "at": "N97 N100 N103", "modes": 3, "harmonic_per_cm": {"r²SCAN+rVV10": 3483, "rev-vdW-DF2": 3380, "PBEsol": 3403}, "range_per_cm": [3478, 3504], "with_anharmonicity_per_cm": 3325, "harmonic_with_D_per_cm": 2520, "normal_intensity_km_per_mol": {"r²SCAN+rVV10": 7.4, "rev-vdW-DF2": 5.9, "PBEsol": 8.7}, "in_plane_intensity_km_per_mol": {"PBEsol": 18}, "bond_Å": {"r²SCAN+rVV10": 1.013, "rev-vdW-DF2": 1.023, "PBEsol": 1.023}, "force_constant_eV_per_Å2": 41.3}, {"assignment": "N–H stretch of weakly hydrogen-bonded NH on two Si", "at": "N65", "modes": 1, "harmonic_per_cm": {"r²SCAN+rVV10": 3463, "rev-vdW-DF2": 3346, "PBEsol": 3337}, "with_anharmonicity_per_cm": 3290, "harmonic_with_D_per_cm": 2534, "normal_intensity_km_per_mol": {"r²SCAN+rVV10": 20, "rev-vdW-DF2": 7.6, "PBEsol": 9.2}, "in_plane_intensity_km_per_mol": {"PBEsol": 520}, "bond_Å": {"r²SCAN+rVV10": 1.015, "rev-vdW-DF2": 1.026, "PBEsol": 1.028}, "force_constant_eV_per_Å2": 40.4, "hydrogen_bond": "2.26 Å from H to N"}, {"assignment": "N–H stretch of hydrogen-bonded NH on two Si", "at": "N54 N67", "modes": 2, "harmonic_per_cm": {"r²SCAN+rVV10": 3447, "rev-vdW-DF2": 3318, "PBEsol": 3263}, "range_per_cm": [3439, 3458], "with_anharmonicity_per_cm": 3269, "harmonic_with_D_per_cm": 2523, "normal_intensity_km_per_mol": {"r²SCAN+rVV10": 44, "rev-vdW-DF2": 51, "PBEsol": 73}, "in_plane_intensity_km_per_mol": {"PBEsol": 1300}, "bond_Å": {"r²SCAN+rVV10": 1.015, "rev-vdW-DF2": 1.027, "PBEsol": 1.032}, "force_constant_eV_per_Å2": 39.7, "hydrogen_bond": "2.07 Å from H to N"}, {"assignment": "symmetric N–H stretch of weakly hydrogen-bonded NH₂ on Si", "at": "N91", "modes": 1, "harmonic_per_cm": {"r²SCAN+rVV10": 3444, "rev-vdW-DF2": 3334, "PBEsol": 3313}, "with_anharmonicity_per_cm": 3283, "harmonic_with_D_per_cm": 2492, "normal_intensity_km_per_mol": {"r²SCAN+rVV10": 5.0, "rev-vdW-DF2": 7.8, "PBEsol": 7.2}, "in_plane_intensity_km_per_mol": {"PBEsol": 95}, "bond_Å": {"r²SCAN+rVV10": 1.017, "rev-vdW-DF2": 1.027, "PBEsol": 1.03}, "force_constant_eV_per_Å2": 39.8, "hydrogen_bond": "2.34 Å from H to N"}, {"assignment": "scissor of NH₂ on Si", "at": "N91 N94 N97 N100 N103", "modes": 5, "harmonic_per_cm": {"r²SCAN+rVV10": 1554, "rev-vdW-DF2": 1508, "PBEsol": 1484}, "range_per_cm": [1531, 1593], "by_field_per_cm": {"normal": 1569, "in_plane": 1540}, "harmonic_with_D_per_cm": 1164, "normal_intensity_km_per_mol": {"r²SCAN+rVV10": 130, "rev-vdW-DF2": 110, "PBEsol": 120}, "in_plane_intensity_km_per_mol": {"PBEsol": 110}}, {"assignment": "bend of NH on two Si", "at": "N65", "modes": 1, "harmonic_per_cm": {"r²SCAN+rVV10": 1186, "rev-vdW-DF2": 1162, "PBEsol": 1138}, "normal_intensity_km_per_mol": {"r²SCAN+rVV10": 2.5, "rev-vdW-DF2": 1.6, "PBEsol": 1.6}, "in_plane_intensity_km_per_mol": {"PBEsol": 340}}, {"assignment": "bend of NH on two Si", "at": "N54 N67 N68", "share_percent": 80, "mixed_with": "antisymmetric Si–N stretch of NH on two Si (18%)", "modes": 3, "harmonic_per_cm": {"r²SCAN+rVV10": 1106, "rev-vdW-DF2": 1078, "PBEsol": 1064}, "range_per_cm": [1080, 1137], "by_field_per_cm": {"normal": 1130, "in_plane": 1106}, "normal_intensity_km_per_mol": {"r²SCAN+rVV10": 26, "rev-vdW-DF2": 24, "PBEsol": 28}, "in_plane_intensity_km_per_mol": {"PBEsol": 1300}}, {"assignment": "bend of NH on two Si", "at": "N72", "modes": 1, "harmonic_per_cm": {"r²SCAN+rVV10": 988, "rev-vdW-DF2": 960, "PBEsol": 950}, "harmonic_with_D_per_cm": 787, "normal_intensity_km_per_mol": {"r²SCAN+rVV10": 1.2, "rev-vdW-DF2": 1.1, "PBEsol": 1.1}, "in_plane_intensity_km_per_mol": {"PBEsol": 150}}, {"assignment": "antisymmetric Si–N stretch of NH on two Si", "at": "N65", "share_percent": 75, "modes": 1, "harmonic_per_cm": {"r²SCAN+rVV10": 961, "rev-vdW-DF2": 937, "PBEsol": 937}, "normal_intensity_km_per_mol": {"r²SCAN+rVV10": 0.0, "rev-vdW-DF2": 0.0, "PBEsol": 0.6}, "in_plane_intensity_km_per_mol": {"PBEsol": 300}, "bond_Å": {"r²SCAN+rVV10": 1.693, "rev-vdW-DF2": 1.703, "PBEsol": 1.701}, "force_constant_eV_per_Å2": 22.3}, {"assignment": "rock of NH₂ on Si", "at": "N91", "share_percent": 72, "modes": 1, "harmonic_per_cm": {"r²SCAN+rVV10": 946, "rev-vdW-DF2": 925, "PBEsol": 929}, "harmonic_with_D_per_cm": 730, "normal_intensity_km_per_mol": {"r²SCAN+rVV10": 5.5, "rev-vdW-DF2": 4.9, "PBEsol": 5.7}, "in_plane_intensity_km_per_mol": {"PBEsol": 330}}, {"assignment": "Si–N stretch of NH on two Si", "at": "N68", "share_percent": 35, "mixed_with": "rock of NH₂ on Si (16%); bend of NH on two Si (16%)", "coupling_percent": 5, "modes": 1, "harmonic_per_cm": {"r²SCAN+rVV10": 899, "rev-vdW-DF2": 878, "PBEsol": 872}, "normal_intensity_km_per_mol": {"r²SCAN+rVV10": 0.6, "rev-vdW-DF2": 0.1, "PBEsol": 0.1}, "in_plane_intensity_km_per_mol": {"PBEsol": 140}, "bond_Å": {"r²SCAN+rVV10": 1.709, "rev-vdW-DF2": 1.72, "PBEsol": 1.719}, "force_constant_eV_per_Å2": 21.1}, {"assignment": "rock of NH₂ on Si", "at": "N94 N97 N100 N103", "share_percent": 74, "modes": 4, "harmonic_per_cm": {"r²SCAN+rVV10": 874, "rev-vdW-DF2": 859, "PBEsol": 858}, "range_per_cm": [862, 891], "by_field_per_cm": {"normal": 867, "in_plane": 875}, "harmonic_with_D_per_cm": 698, "normal_intensity_km_per_mol": {"r²SCAN+rVV10": 37, "rev-vdW-DF2": 16, "PBEsol": 23}, "in_plane_intensity_km_per_mol": {"PBEsol": 610}}, {"assignment": "Si–N stretch of NH₂ on Si", "at": "N91 N94 N97 N100 N103", "share_percent": 65, "mixed_with": "motion of the slab's own bonds (13%)", "modes": 6, "harmonic_per_cm": {"r²SCAN+rVV10": 805, "rev-vdW-DF2": 782, "PBEsol": 790}, "range_per_cm": [774, 850], "by_field_per_cm": {"normal": 832, "in_plane": 797}, "harmonic_with_D_per_cm": 743, "normal_intensity_km_per_mol": {"r²SCAN+rVV10": 120, "rev-vdW-DF2": 130, "PBEsol": 110}, "in_plane_intensity_km_per_mol": {"PBEsol": 450}, "bond_Å": {"r²SCAN+rVV10": 1.73, "rev-vdW-DF2": 1.744, "PBEsol": 1.74}, "force_constant_eV_per_Å2": 20.0}, {"assignment": "wag of NH₂ on Si", "at": "N103", "share_percent": 71, "coupling_percent": 7, "modes": 1, "harmonic_per_cm": {"r²SCAN+rVV10": 672, "rev-vdW-DF2": 664, "PBEsol": 667}, "normal_intensity_km_per_mol": {"r²SCAN+rVV10": 17, "rev-vdW-DF2": 20, "PBEsol": 16}, "in_plane_intensity_km_per_mol": {"PBEsol": 400}}], "strongest_left_out_for_their_coupling": ["bend of NH on two Si", "wag of NH₂ on Si", "antisymmetric Si–N stretch of NH on two Si", "skeletal bend at NH on two Si", "symmetric Si–N stretch of NH on two Si", "torsion of NH₂ on Si"], "agreement": "rev-vdW-DF2's wavenumbers lie a mean 2.8% below r²SCAN+rVV10's, and it agrees on the order of 59 of 59 pairs of bands 20 to 200 cm⁻¹ apart. PBEsol's wavenumbers lie a mean 3.0% below r²SCAN+rVV10's, and it agrees on the order of 57 of 59 pairs of bands 20 to 200 cm⁻¹ apart.", "positions_Å": "N54 4.63 3.79 10.35; Si61 9.43 2.77 11.02; Si62 6.45 1.77 11.29; Si63 12.20 4.26 11.15; Si64 7.92 7.51 11.29; N65 8.73 6.02 11.26; N67 5.26 9.28 11.33; N68 7.38 0.39 11.65; Si71 12.00 1.40 11.97; N72 10.99 -2.04 12.63; H86 5.08 4.03 11.23; H87 7.26 -0.18 12.47; H88 5.77 9.12 12.20; H89 8.58 5.32 11.98; H90 11.10 -2.70 13.38; N91 9.00 3.20 12.66; H92 8.55 2.44 13.16; H93 9.85 3.43 13.17; N94 6.19 2.86 12.59; H95 5.35 2.80 13.15; H96 6.90 3.48 12.94; N97 12.35 4.98 12.70; H98 12.03 5.93 12.81; H99 12.09 4.40 13.50; N100 7.03 7.63 12.78; H101 6.37 6.89 12.98; H102 7.62 7.76 13.59; N103 11.51 1.83 13.58; H104 12.26 1.72 14.25; H105 10.73 1.27 13.91"}, "run_times": ["r²SCAN+rVV10 relaxation in VASP, after a rough warm-up in PBEsol (105 atoms): 4,146 s on 16 vCPUs (AMD EPYC).", "r²SCAN+rVV10 force constants and dipole derivatives by finite differences in VASP, after a rough warm-up in PBEsol, 5 runs (105 atoms): 3,361 to 8,881 s each on 16 vCPUs (AMD EPYC).", "rev-vdW-DF2 relaxation in VASP, after a rough warm-up in PBEsol (105 atoms): 1,515 s on 16 vCPUs (AMD EPYC).", "rev-vdW-DF2 force constants and dipole derivatives by finite differences in VASP, after a rough warm-up in PBEsol, 5 runs (105 atoms): 1,602 to 3,796 s each on 16 vCPUs (AMD EPYC).", "PBEsol relaxation in VASP, after a rough warm-up in PBEsol (105 atoms): 723 s on 16 vCPUs (AMD EPYC).", "PBEsol force constants and dipole derivatives by finite differences in VASP, after a rough warm-up in PBEsol, 5 runs (105 atoms): 652 to 2,135 s each on 16 vCPUs (AMD EPYC).", "PBEsol Born charges by perturbation theory in VASP, after a rough warm-up in PBEsol (105 atoms): 968 s on 16 vCPUs (AMD EPYC)."]}